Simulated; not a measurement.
{"formula": "MgCdGe2As4", "space_group": "I-4", "property": "point defect", "of": {"defect": "Cd on Mg's site"}, "method": {"name": "r²SCAN+rVV10 supercell at one k-point, searched from several starting structures in PBEsol, corrected for its size, and set against HSE06's band edges", "program": "VASP 6.6.1, with our DFT code for the band edges and the permittivity, and pydefect 0.10.1 for the correction", "known_error": "This sort of defect wasn't checked systematically, but donors' levels deeper than 0.1 eV were 0.4 eV from measured ones on average, and anion vacancies' 0.6 eV; formation energies were 0.5 eV off for Schottky and Frenkel pairs, nearly all in halides, and a like calculation of neutral oxygen vacancies was 0.8 eV off."}, "notes": ["Charges from +2 to −2 were calculated, in a supercell of 48 atoms whose images lie 10.9 Å apart. There, at one mean-value k-point, away from Γ, VASP relaxed 16 defect structures with PBEsol, and then, with r²SCAN+rVV10, the best at each charge that the defect held. A relaxation stops, often at its first step in the second functional, once it is predicted to gain under 4 meV more in the first or 8 meV in the second, and that gain is counted. One that runs out of steps may have up to 50 meV left. The size correction (after Kumagai and Oba) uses a static permittivity of 13.7 to 13.9 by axis.", "An electron that might trap itself beside it wasn't sought. Only the nearest neighbours are listed, so longer bonds may be left out."], "caution": "Some of these results are doubtful; see the notes after them.", "structure": {"cell": {"a": 5.949, "c": 11.142}, "sites": [["Mg", "2a", 0, 0, 0], ["Cd", "2c", 0, 0.5, 0.25], ["Ge", "2b", 0, 0, 0.5], ["Ge", "2d", 0, 0.5, 0.75], ["As", "8g", 0.2232, 0.2532, 0.6232]], "relaxed_in": "r²SCAN+rVV10", "starting_structure": "a calculated one from the Open Quantum Materials Database"}, "values": {"host_band_gap_eV": 1.11, "stable_charges": [0], "transition_levels": [], "formation_energy_with_fermi_level_at_valence_band_top_eV": {"0": -0.01}, "formation_energy_with_fermi_level_in_mid_gap_eV": -0.01, "growth_for_these_energies": {"favours_the_defect": "most", "chemical_potentials_from_elements_at_0_K_eV": {"Cd": -0.35, "Mg": -1.26}, "in_equilibrium_with": ["the phases into which the crystal would decompose, in its place", "solid GeAs₂ from the Materials Project", "solid GeAs from the Materials Project", "solid Mg₃As₂ from the Materials Project", "solid CdGeAs₂ from the Materials Project"]}}, "ground_state": {"method": "r²SCAN+rVV10", "program": "our DFT code", "energy_above_hull_meV_per_atom": 6, "magnetic_order": "none"}, "notes_on_the_results": {"notes": ["Aligned by the mean electrostatic potential, HSE06's valence-band top lies 0.16 eV below r²SCAN+rVV10's, and its conduction-band bottom 0.18 eV above r²SCAN+rVV10's, whose gap is 0.78 eV with the supercell's settings. Unless it is said below, a deep level stays put while those edges move, so its depth changes by that edge's shift.", "The defect is neutral at every Fermi level, with no level in the gap.", "At a charge of 0, it has 4 As at 2.64 Å, where Mg had 4 As at 2.60 Å.", "These energies put the crystal 6 meV per atom above its competing phases of other formulas, which is within the functional's error, so it is taken as level with them, which narrows the chemical potentials' range or fixes them.", "These numbers aren't settled, and are only for information. With the Fermi level at the valence-band top, the formation energy came out at 1.87 eV at a charge of +2.", "With the Fermi level at the valence-band top, the formation energy is 3.46 eV at a charge of −2. By these runs that charge is never stable, and in a larger cell the defect may not keep it.", "When neutral it costs about nothing, so it mixes freely with the host.", "The remaining notes are on the crystal's structure and ground state.", "At its size, the gap in r²SCAN+rVV10 is typically 20 to 40% too narrow, by our tests, and can be under half the real one."]}, "run_times": {"this_property": ["Our DFT code, r²SCAN single point, 2 runs (8 atoms): 10 s (4×4×4 k-mesh) and 13 s (200 k-points) on 4 vCPUs.", "Our DFT code, r²SCAN single point with band energies, 3 runs (8 atoms): from 9 s (128 k-points, bands at 3 k-points) to 23 s (128 k-points, bands at 97 k-points) on 4 vCPUs, summing to 45 s.", "Our DFT code, HSE06 single point with band energies (8 atoms, 75 k-points, bands at 2 k-points): 60 s on 16 vCPUs (AMD EPYC).", "Our DFT code, r²SCAN DFPT Γ-point phonons, permittivity and Born charges with their ground state (8 atoms, 200 k-points, further k-points of its own for the field's response): 2.7 min on 16 vCPUs (AMD EPYC).", "pydefect, finite-size charge corrections, 15 runs: 2 to 3 s each on 4 vCPUs, summing to 34 s.", "Its runs, timed or not, include those on the perfect crystal, and any on an element, but not those behind its hull of competing phases."]}}